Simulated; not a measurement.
{"molecule": "Ge(SiCl3)Cl3", "what": "The cross section and rate for the ionisation of trichloro(trichlorosilyl)germane by electrons, with its polarisability, in the gas", "formula": "Cl6GeSi", "ligands": {"SiCl3": "trichlorosilyl"}, "about": "Each species is calculated as one molecule in vacuum, in its lowest form found. Molecules are chosen to fill series, and some have never been made.", "series": ["The ions of M(SiCl3)Cl3, in the gas", "The ions of GeCl3X, in the gas"], "method": {"structure": "The lowest form found of the neutral, a singlet, from starts that the learned potential OrbMol-v2 proposed. It was relaxed in ωB97X-D3(BJ), in PySCF.", "cross_section": "The binary-encounter-Bethe (BEB) model of Kim and Rudd (Phys. Rev. A 50, 3954), a formula with no fitted constant, on the binding and kinetic energies of Hartree–Fock orbitals from PySCF 2.15.1. Those are in def2-TZVP. The level with the largest share (94%) of the orbital that ωB97X-D3(BJ)'s ion lacks is moved to ωB97M-V's vertical ionisation energy, as is any that lies above that, and the others keep Hartree–Fock's energies, which are often too deep. The rates depend strongly on those levels, so they're rougher than the peak. It's the total over all the ions that a collision gives, but leaves out excitation followed by autoionisation. Orbitals of like energies are listed together. Atoms beyond Ne have that basis uncontracted, and SBKJC core potentials, after Huo and Kim (Chem. Phys. Lett. 319, 576). Ionisation from those cores is left out.", "on_G₀W₀'s_levels": "The same sum, on ωB97X-D3(BJ)'s orbitals in that basis, with their binding energies from PySCF's G₀W₀ (density-fitted, by analytic continuation), and with no level moved. Each estimates a band of the photoelectron spectrum, without spin–orbit coupling, though beyond about 20 eV a real band often breaks up into satellites. Levels that DFT puts deeper than 40 eV only keep DFT's energies, and are marked so. A level's make-up is Löwdin's, in the free atoms' orbitals.", "dipole_and_polarisability": "ωB97M-V without its VV10 term, in PySCF, with all electrons in x2c-TZVPPall and diffuse functions. The polarisability is the electronic part alone, from the dipole in small static fields."}, "checks_against_measurements": ["On 13 measured peak cross sections of main-group molecules (etchants, CO2 and halides of Si, Ga, Ge and Sn), BEB on Hartree–Fock's levels is off by a mean of 1.54 Å² (20.6%), and it misses the limits that were set beforehand (20% in values, 50% in their differences, and 85% of those with the right sign). Its mean signed error is -9.8%, and its largest is 3.71 Å². Its differences between related molecules are 38% off, and 10 of the 11 that are clearly not zero have the right sign. On those 13, BEB on G₀W₀'s levels is off by 22.7%, and misses the limits too. On 7 more (alcohols, oxides of nitrogen and C2H2), which are too few to judge, the two are off by 12.5% and 20.6%, or 16.1% and 19.5% with a rough value for SiMe4.", "The rates, and the cross sections away from the peak, aren't checked.", "On 240 measured photoelectron bands up to 20 eV, of 50 small closed-shell molecules with no metal (matched in order), G₀W₀ is off by a mean of 0.24 eV (1.6%) and at most 1.0 eV, which passes the limit of 3% that was set beforehand. On 58 measured first bands of closed shells, many with heavy atoms, G₀W₀ is off by a mean of 0.15 eV (1.3%) and at most 0.5 eV, which passes the limit of 3% that was set beforehand. Radicals' aren't checked.", "On 16 measured polarisabilities (of hydrides, halides, three metallocenes and OsO4), ωB97M-V is off by a mean of 0.31 Å³ (3.6%), which passes the limit of 6% that was set beforehand, as do its trends. It had no case like this one, so this counts as unchecked."], "vertical_ionisation_energy_eV": {"ωB97M-V": 10.7, "PBE0-D3(BJ)": 10.42, "r²SCAN-D4": 10.19, "B2GP-PLYP-D3(BJ)": 10.64}, "Hartree–Fock_orbitals_[binding_eV,kinetic_eV,electrons]": [[11.6, 23.0, 2, "moved to the ionisation energy"], [12.9, 24.5, 6], [13.2, 25.0, 2], [13.6, 23.3, 8], [14.2, 22.5, 6], [15.3, 21.0, 4], [15.9, 17.7, 2], [16.4, 21.4, 4], [19.0, 18.2, 2], [21.0, 13.8, 2], [29.9, 14.7, 4], [30.7, 14.9, 4], [31.1, 12.5, 2], [31.9, 12.3, 2]], "BEB_cross_section_Å²": {"12 eV": 0.177, "15 eV": 1.8, "20 eV": 7.24, "30 eV": 14.9, "50 eV": 21.1, "70 eV": 22.3, "100 eV": 21.5, "200 eV": 16.6, "500 eV": 9.52, "1000 eV": 5.71}, "its_peak": {"eV": 72, "Å²": 22.3}, "BEB_rate_coefficient_for_Maxwellian_electrons_m³_per_s": {"kT = 2 eV": {"value": 2.6e-16, "with_the_methods'_highest_and_lowest_ionisation_energies": [2.6e-16, 3e-16]}, "kT = 3 eV": {"value": 2.9e-15, "with_the_methods'_highest_and_lowest_ionisation_energies": [2.9e-15, 3.1e-15]}, "kT = 5 eV": {"value": 2.4e-14, "with_the_methods'_highest_and_lowest_ionisation_energies": [2.4e-14, 2.5e-14]}, "kT = 10 eV": {"value": 1.4e-13, "with_the_methods'_highest_and_lowest_ionisation_energies": [1.4e-13, 1.5e-13]}}, "on_G₀W₀'s_levels": {"G₀W₀_levels_[binding_eV,kinetic_eV,electrons,make-up]": [[11.0, 23.5, 2, "73% Cl 3p"], [12.0, 24.7, 6, "99% Cl 3p"], [12.5, 23.8, 6, "99% Cl 3p"], [12.8, 23.8, 4, "98% Cl 3p"], [13.1, 21.9, 2, "89% Cl 3p"], [13.4, 23.0, 4, "98% Cl 3p"], [14.4, 21.1, 4, "78% Cl 3p"], [14.8, 17.4, 2, "61% Cl 3p, 20% Si 3p"], [15.4, 21.3, 4, "77% Cl 3p"], [17.6, 18.1, 2, "58% Cl 3p"], [19.1, 13.9, 2, "30% Cl 3p, 21% Ge 4s"], [25.2, 14.9, 4, "87% Cl 3s"], [26.0, 15.0, 4, "84% Cl 3s"], [26.4, 12.3, 2, "74% Cl 3s"], [27.1, 12.0, 2, "73% Cl 3s"]], "BEB_cross_section_Å²": {"12 eV": 0.135, "15 eV": 2.89, "20 eV": 9.27, "30 eV": 17.8, "50 eV": 24.4, "70 eV": 25.3, "100 eV": 24.1, "200 eV": 18.4, "500 eV": 10.5, "1000 eV": 6.24}, "its_peak": {"eV": 68, "Å²": 25.3}, "BEB_rate_coefficient_for_Maxwellian_electrons_m³_per_s": {"kT = 2 eV": 3.8e-16, "kT = 3 eV": 4e-15, "kT = 5 eV": 3.1e-14, "kT = 10 eV": 1.7e-13}, "agreement": "Its first level, at 10.99 eV, is 3% above ωB97M-V's vertical ionisation energy. Its peak is 14% above that on Hartree–Fock's levels, and its rate at kT = 3 eV is 37% above theirs."}, "in_ωB97M-V": {"dipole_moment_D": 1.55, "mean_polarisability_Å³": 20.4}, "atoms_in_ωB97X-D3(BJ)_Å": "Ge 0.000 0.000 0.000; Cl 1.882 0.405 -2.991; Si 0.560 -0.853 -2.123; Cl -1.128 -0.976 -3.228; Cl 1.380 -2.684 -1.881; Cl -0.869 1.932 -0.169; Cl -1.395 -1.272 0.976; Cl 1.728 0.156 1.228", "run_times": ["ωB97X-D3(BJ) relaxations of a neutral species, with its vibrations, and its single points in four functionals and with spin–orbit coupling, and its ions at that structure, its Hartree–Fock orbitals and its dipole in small fields, in PySCF (8 atoms): 929 s on 8 vCPUs (AMD EPYC).", "ωB97X-D3(BJ) single points of a neutral and its cation, with the neutral's Hartree–Fock orbitals and G0W0 levels, in PySCF (8 atoms): 259 s on 8 vCPUs (AMD EPYC)."]}